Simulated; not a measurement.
{"formula": "Y2Cu3Ga5", "space_group": "P-4m2", "property": "orbital make-up of the electronic states", "method": {"name": "r²SCAN, with Löwdin's projections of the states", "program": "our DFT code", "known_error": "In our tests on 61 crystals, our DFT code and VASP agreed within 0.05 eV on a centre and 1 point on a share nine times in ten, but another choice of orbitals often changes a share by 10 to 60% of itself, and typically moves a centre by 0.1 eV, or by 0.3 for an early metal's d and 0.7 for a metal's p."}, "notes": ["Our DFT code projects the states on free atoms' orbitals, made orthogonal by Löwdin's method, and our own script averages over energy, so counts and shares are approximate.", "A shell's centre is the mean energy of the middle 80% of its filled states, over all its element's atoms, and its marks are the means around their 10% and 90% points. Its count includes its share of the bonds, so a formally empty shell has one too.", "Energies are from the Fermi level, and states are counted down to −12 eV, or −17 for Y 4d, Ga 4s and Ga 4p. A shell may have gaps between its marks, so its centre is a mean and needn't be a level. Weight in a distant band can pull a mark far out, and the centre too.", "Densities of states are of both spins, and are converged to about 5%, except beside narrow peaks and in dips. Those at the Fermi level are averaged over about 0.1 eV, so beside a steep edge they take in its tail.", "The rest of the states lies in shells that aren't named, such as most elements' outer s, or in no orbital, as between the atoms. Most metals' empty p shells aren't projected on, so their neighbours' counts and shares take in part of that weight.", "The d shell of Y is wide enough to take in part of the neighbours' states, so its weight in the filled states and at the Fermi level can be too high."], "values": {"filled_shells": {"Y 4d": {"electrons_per_atom": 2.1, "centre_eV": -2.3, "lower_mark_eV": -7.1, "upper_mark_eV": -0.3}, "Cu 3d": {"electrons_per_atom": 9.7, "centre_eV": -3.31, "lower_mark_eV": -4.1, "upper_mark_eV": -2.4}, "Ga 4s": {"electrons_per_atom": 1.1, "centre_eV": -7.1, "lower_mark_eV": -9.8, "upper_mark_eV": -2.3}, "Ga 4p": {"electrons_per_atom": 2.5, "centre_eV": -3.19, "lower_mark_eV": -7.5, "upper_mark_eV": -0.7}}, "states_at_the_fermi_level_per_eV_per_atom": 0.31, "mean_states_per_eV_per_atom_in_ranges_from_the_fermi_level": {"−1.5 to 0 eV": 0.47, "−0.3 to 0 eV": 0.37, "0 to 0.3 eV": 0.31, "0 to 1.5 eV": 0.25}, "shares_at_the_fermi_level_percent": {"Ga 4p": 40, "Y 4d": 37, "Cu 3d": 10, "Ga 4s": 5, "the rest": 7}, "states_at_the_fermi_level_per_eV_per_atom_of_its_element": {"Y 4d": 0.58, "Cu 3d": 0.11, "Ga 4s": 0.032, "Ga 4p": 0.25}}, "structure": {"cell": {"a": 4.099, "c": 10.255}, "sites": [["Y", "2g", 0, 0.5, 0.2414], ["Cu", "1a", 0, 0, 0], ["Cu", "1b", 0.5, 0.5, 0], ["Cu", "1c", 0.5, 0.5, 0.5], ["Ga", "1d", 0, 0, 0.5], ["Ga", "2g", 0, 0.5, 0.6392], ["Ga", "2g", 0, 0.5, 0.8775]], "relaxed_in": "r²SCAN", "starting_structure": "a guess, made by putting other elements into another crystal's structure, and relaxing or resizing it with learned potentials"}, "ground_state": {"method": "r²SCAN", "program": "our DFT code", "energy_above_hull_meV_per_atom": 27, "magnetic_order": "none"}, "notes_on_the_results": {"notes": ["Within 1.5 eV of the Fermi level the density of states, per eV and atom and averaged over about 0.1 eV, is highest (0.54) at −0.90 eV. Within 1.5 eV of the Fermi level it is lowest (0.19) at +1.00 eV.", "The remaining notes are on the crystal's structure and ground state.", "The crystal lies 27 meV per atom above another structure of this formula, one from Alexandria in space group Ibam."]}, "run_times": {"this_property": ["Our DFT code, r²SCAN single point with density of states (10 atoms, 324 k-points, 1,792-point k-mesh for the density of states): 28 s on 16 vCPUs (AMD EPYC)."]}}